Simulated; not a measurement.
{"formula": "CrPd9Zn2", "space_group": "P4/mmm", "property": "orbital make-up of the electronic states", "method": {"name": "r²SCAN, with Löwdin's projections of the states", "program": "our DFT code", "known_error": "In our tests on 61 crystals, our DFT code and VASP agreed within 0.05 eV on a centre and 1 point on a share nine times in ten, but another choice of orbitals often changes a share by 10 to 60% of itself, and typically moves a centre by 0.1 eV, or by 0.3 for an early metal's d and 0.7 for a metal's p."}, "notes": ["Our DFT code projects the states on free atoms' orbitals, made orthogonal by Löwdin's method, and our own script averages over energy, so counts and shares are approximate.", "A shell's centre is the mean energy of the middle 80% of its filled states, over all its element's atoms, and its marks are the means around their 10% and 90% points. Its count includes its share of the bonds, so a formally empty shell has one too.", "In our tests against measurement (in arXiv:1505.05245 and arXiv:2007.11150), r²SCAN put the d states of Zn and Cd 1.6 to 3.2 eV too high.", "Energies are from the Fermi level, and states are counted down to −12 eV, or −17 for Cr 3d and Zn 3d. A shell may have gaps between its marks, so its centre is a mean and needn't be a level. Weight in a distant band can pull a mark far out, and the centre too.", "Densities of states are of both spins, and are converged to about 5%, except beside narrow peaks and in dips. Those at the Fermi level are averaged over about 0.1 eV, so beside a steep edge they take in its tail.", "The rest of the states lies in shells that aren't named, such as most elements' outer s, or in no orbital, as between the atoms. Most metals' empty p shells aren't projected on, so their neighbours' counts and shares take in part of that weight.", "The remaining notes are on the crystal's structure and ground state.", "r²SCAN puts the magnetic metals Cr, Fe and Co too low in energy beside many of their compounds, so one that has been made can seem unstable, most of all where that element is among its competing phases.", "r²SCAN can give a metal moments that are too large, or that the real one lacks, and can choose the wrong order."], "values": {"filled_shells": {"Cr 3d": {"electrons_per_atom": 4.8, "centre_eV": -1.85, "lower_mark_eV": -4.3, "upper_mark_eV": -0.3}, "Pd 4d": {"electrons_per_atom": 9.4, "centre_eV": -2.68, "lower_mark_eV": -4.6, "upper_mark_eV": -0.8}, "Zn 3d": {"electrons_per_atom": 10.0, "centre_eV": -6.98, "lower_mark_eV": -7.1, "upper_mark_eV": -6.4}}, "states_at_the_fermi_level_per_eV_per_atom": 1.04, "mean_states_per_eV_per_atom_in_ranges_from_the_fermi_level": {"−1.5 to 0 eV": 1.38, "−0.3 to 0 eV": 1.21, "0 to 0.3 eV": 0.72, "0 to 1.5 eV": 0.37}, "shares_at_the_fermi_level_percent": {"Pd 4d": 78, "Cr 3d": 10, "the rest": 12}, "states_at_the_fermi_level_per_eV_per_atom_of_its_element": {"Cr 3d": 1.3, "Pd 4d": 1.08, "Zn 3d": 0.009}}, "structure": {"cell": {"a": 3.874, "c": 11.666}, "sites": [["Cr", "1a", 0, 0, 0], ["Pd", "1c", 0.5, 0.5, 0], ["Pd", "2e", 0, 0.5, 0.5], ["Pd", "2h", 0.5, 0.5, 0.3328], ["Pd", "4i", 0, 0.5, 0.1674], ["Zn", "2g", 0, 0, 0.3361]], "relaxed_in": "r²SCAN", "starting_structure": "a calculated one from the Alexandria database"}, "ground_state": {"method": "r²SCAN", "program": "our DFT code", "energy_above_hull_meV_per_atom": 25, "magnetic_order": "antiferromagnetic"}, "notes_on_the_results": {"notes": ["Within 1.5 eV of the Fermi level the density of states, per eV and atom and averaged over about 0.1 eV, is highest (2.29) at the lower end of that range. Within 1.5 eV of the Fermi level it is lowest (0.17) at the upper end of that range."]}, "run_times": {"this_property": ["Our DFT code, r²SCAN single point with density of states (24 atoms, 7×7×7 k-mesh, 13×13×13 k-mesh for the density of states, spin-polarised): 1.9 min on 16 vCPUs (AMD EPYC)."]}}